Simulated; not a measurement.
{"formula": "Ag6W3O8(TeO3)4", "space_group": "C2/c", "property": "point defect", "of": {"defect": "Ag on Te's site", "site": ["Te", "8f", 0.2293, 0.3687, 0.6455]}, "method": {"name": "r²SCAN supercell at one k-point, searched from several starting structures in PBEsol, corrected for its size, and set against HSE06's band edges", "program": "VASP 6.6.1, with our DFT code for the band edges and the permittivity, and pydefect 0.10.1 for the correction"}, "notes": ["Charges from −1 to −3 were calculated, in a supercell of 132 atoms whose images lie 11.7 Å apart. There, at one mean-value k-point, away from Γ, VASP relaxed nine defect structures with PBEsol, and then, with r²SCAN, the best at each charge that the defect held. A relaxation stops, often at its first step in the second functional, once it is predicted to gain under 4 meV more in the first or 8 meV in the second, and that gain is counted. One that runs out of steps may have up to 50 meV left. The size correction (after Kumagai and Oba) uses a static permittivity of 17 to 28 by axis. Of two sites it is on the one that is lowest at a charge of −3, by 1.93 eV in PBEsol. Its other charges were started only there, and on another site its levels may differ.", "The band edges are HSE06's, by our DFT code, 3.9 eV apart. Aligned by the mean electrostatic potential, HSE06's valence-band top lies 0.78 eV below r²SCAN's, and its conduction-band bottom 0.37 eV above r²SCAN's, whose gap is 2.73 eV with the supercell's settings. These values leave out spin–orbit coupling, which narrows the ground state's gap by 0.11 eV. Unless it is said below, a deep level stays put while those edges move, so its depth changes by that edge's shift.", "Only the nearest neighbours are listed, so longer bonds may be left out.", "The remaining notes are on the crystal's structure and ground state.", "r²SCAN puts Cu's and Ag's filled d levels too high, so such a compound's gap is typically 0.8 to 1.5 eV too narrow, and can close.", "With spin–orbit coupling a gap in r²SCAN is usually too narrow, so it needn't be nearer the real one than the gap without."], "caution": "Some of these results are doubtful; see the notes after them.", "structure": {"cell": {"a": 29.822, "b": 6.733, "c": 9.532, "beta": 91.77}, "sites": [["Ag", "8f", 0.0289, 0.1014, 0.4054], ["Ag", "8f", 0.1062, 0.15, 0.7025], ["Ag", "8f", 0.1846, 0.1819, 0.9814], ["W", "4e", 0, 0.5645, 0.25], ["W", "8f", 0.1648, 0.3074, 0.344], ["Te", "8f", 0.08, 0.3584, 0.037], ["Te", "8f", 0.2293, 0.3687, 0.6455], ["O", "8f", 0.0296, 0.3053, 0.1482], ["O", "8f", 0.0329, 0.2726, 0.6518], ["O", "8f", 0.0463, 0.4968, 0.8893], ["O", "8f", 0.0828, 0.1156, 0.9465], ["O", "8f", 0.1248, 0.1861, 0.2304], ["O", "8f", 0.1473, 0.4392, 0.8369], ["O", "8f", 0.1499, 0.2374, 0.5163], ["O", "8f", 0.2075, 0.367, 0.1743], ["O", "8f", 0.2091, 0.0567, 0.336], ["O", "8f", 0.2278, 0.4119, 0.4474]], "relaxed_in": "r²SCAN", "starting_structure": "a measured one from the Crystallography Open Database"}, "values": {"stable_charges": null, "transition_levels": null, "formation_energy_with_fermi_level_at_valence_band_top_eV": null, "formation_energy_with_fermi_level_in_mid_gap_eV": null}, "ground_state": {"method": "r²SCAN", "program": "our DFT code", "energy_above_hull_meV_per_atom": 10, "magnetic_order": "none"}, "notes_on_the_results": {"notes": ["The defect's levels aren't settled, since at a charge of −1 a run didn't finish or didn't settle.", "The study goes on without counting those runs of the defect, so none of the numbers below is settled. As the Fermi level rises through the gap, the defect's charge goes from 0 to −1, then −2, then −3. (0/−1) isn't settled: at a charge of 0, its hole might trap itself in so polar a crystal, and no distortion that would trap it was calculated. (−1/−2) lies 1.18 eV above the valence-band top and 2.71 eV below the conduction-band bottom. (−2/−3) lies 1.36 eV above the valence-band top and 2.53 eV below the conduction-band bottom. It isn't known whether the defect can turn positive.", "At a charge of −3, it has 5 O at 2.27 to 2.69 Å, where Te had 4 O at 1.91 to 2.46 Å, and lies 0.5 Å off the site. At a charge of −2, with one unpaired electron and 62% of the atoms' spin on one Ag and one O, it has 4 O at 2.11 to 2.29 Å, where Te had 3 O at 1.91 Å (of which 1 O is now 2.70 Å away), and one O atom has moved 0.8 Å away from the defect's site. At a charge of −1, it has 4 O at 1.99 to 2.10 Å, where Te had 3 O at 1.91 Å (of which 1 O is now 2.60 Å away), and one O atom has moved 0.9 Å away from the defect's site.", "Formation energy, not settled: 0.50 eV with the Fermi level in mid-gap (3.69 eV or less at the valence-band top and −5.33 eV at the conduction-band bottom), with chemical potentials, counted from the elements at 0 K, of −0.01 eV for Ag and −1.57 eV for Te, in equilibrium with solid WO₃ from the Materials Project, solid Ag₁₃O₆Te (structure by analogy), solid AgTeO₃ from the Materials Project and solid Ag₂WTe₄O₁₂ (structure by analogy). By these energies the crystal can't form from O₂ at 1000 K and 1 bar (−1.10 eV for O), so, of the growths that its competing phases allow, the one that needs the least of that gas is taken, whether or not it is the best. Where the energy is below zero, the defect would form until it had moved the Fermi level. These energies put the crystal 10 meV per atom above its competing phases of other formulas, which is within the functional's error, so it is taken as level with them, which narrows the chemical potentials' range or fixes them.", "At a charge of −2 the defect can capture an electron from the conduction-band bottom, which frees 2.53 eV. Its luminescence isn't settled, since its levels aren't, so these numbers are only for information. The atoms then move, by 9.8 amu^½ Å in mass-weighted distance, and give 1.23 eV to phonons, so the emission peaks at 1.29 eV. Of that relaxation, 0.27 eV is the correction for the cell's size, mostly for the ions' polarisation beyond it. The motion and its forces are only those within the cell. By the forces that set off that motion, the phonons' mean energy is 46 meV, and so the Huang–Rhys factor is 27. That makes the band 0.56 eV wide at half its height in the cold, and 0.67 eV at 300 K. The two states' parabolas cross 0.34 eV up, which is the classical barrier to capture without light. Any error in HSE06's gap passes into these energies.", "At a charge of −1 at least one starting structure didn't settle, or rearranged the whole cell, and is left out. Where Ag has a partly filled d or f shell, its levels are less sure, since r²SCAN misplaces such a shell.", "These further numbers aren't settled. With a calculated band mass of 12 free-electron masses, a hydrogen-like model would bind the hole at a charge of 0 by roughly 0.39 eV, though it doesn't hold for so tight an orbit.", "The remaining notes are on the crystal's structure and ground state.", "The ground state's band edges weren't searched for again with spin–orbit coupling, so its gap with that may be too wide."], "on_the_method": {"known_error": "This sort of defect wasn't checked systematically, but donors' levels deeper than 0.1 eV were 0.4 eV from measured ones on average, and anion vacancies' 0.6 eV; formation energies were 0.5 eV off for Schottky and Frenkel pairs, nearly all in halides, and a like calculation of neutral oxygen vacancies was 0.8 eV off."}}, "run_times": {"this_property": ["Our DFT code, r²SCAN single point (66 atoms, 15 k-points): 19 s on 16 vCPUs (AMD EPYC).", "Our DFT code, HSE06 single point with band energies (66 atoms, 6 k-points, bands at 5 k-points): 8.6 min on 32 vCPUs (AMD EPYC).", "Our DFT code, r²SCAN single point with band energies (66 atoms, 25 k-points, bands at 4 k-points): 22 s on 16 vCPUs (AMD EPYC).", "Our DFT code, r²SCAN DFPT Γ-point phonons, permittivity and Born charges with their ground state (66 atoms, 25 k-points, further k-points of its own for the field's response): 34 min on 16 vCPUs (AMD EPYC).", "pydefect, finite-size charge corrections, 13 runs: 2 to 3 s each on 4 vCPUs, summing to 32 s.", "Its runs, timed or not, include those on the perfect crystal, and any on an element, but not those behind its hull of competing phases."]}}